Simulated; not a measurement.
{"formula": "BaY2O4", "space_group": "Pnma", "property": "Bader charges", "method": {"name": "r²SCAN, with Bader's analysis of the density", "program": "our DFT code", "known_error": "In our tests on over 100 crystals, our DFT code's and VASP's mean charges of an element differed by 0.01 e in the median, and by about 0.3 e at most, in perchlorates, where our DFT code's match a calculation with all the electrons."}, "notes": ["A Bader charge is not an oxidation state: in a salt it's usually smaller, and in an alloy it also counts how the atoms share the space.", "Our own script averages the atoms' charges, and gives any maximum of the density on a bond between two like atoms of a non-metal or metalloid to those atoms.", "The remaining notes are on the crystal's structure and ground state.", "The gap in r²SCAN is typically 20 to 30% too narrow, by our tests."], "caution": "The crystal's structure or ground state is in some doubt; see the notes after the results.", "values": {"mean_charges_e": {"Ba": 1.51, "Y": 2.19, "O": -1.47}, "mean_basin_volumes_Å3": {"Ba": 22.4, "Y": 12.6, "O": 15.4}}, "structure": {"cell": {"a": 10.412, "b": 3.455, "c": 12.126}, "sites": [["Ba", "4c", 0.2468, 0.25, 0.149], ["Y", "4c", 0.0736, 0.25, 0.3888], ["Y", "4c", 0.078, 0.25, 0.8911], ["O", "4c", 0.0709, 0.25, 0.5742], ["O", "4c", 0.2906, 0.25, 0.8406], ["O", "4c", 0.384, 0.25, 0.5183], ["O", "4c", 0.4814, 0.25, 0.283]], "relaxed_in": "r²SCAN", "starting_structure": "a calculated one from the Materials Project"}, "ground_state": {"method": "r²SCAN", "program": "our DFT code", "energy_above_hull_meV_per_atom": 0, "magnetic_order": "none"}, "notes_on_the_results": {"notes": ["The remaining notes are on the crystal's structure and ground state.", "Learned potentials relaxed some other structures of this formula and put them higher, and DFT didn't calculate them, so one may still be lower."]}, "run_times": {"this_property": ["Our DFT code, r²SCAN single point with Bader charges (28 atoms, 108 k-points): 10 s on 16 vCPUs (AMD EPYC)."]}}